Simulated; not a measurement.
{"formula": "Cd2SeS", "space_group": "P-4m2", "property": "dielectric response", "method": {"name": "r²SCAN perturbation theory for the field, and r²SCAN+rVV10 finite displacements for the vibrations, at 0 K", "program": "dft", "known_error": "In our tests against measurements, in r²SCAN, electronic permittivities of main-group and closed-shell compounds were typically 4% too high (65 crystals), and static ones under 20 were 4% off (85, mostly measured at room temperature)."}, "notes": ["In our tests on crystals that have gaps under 1.5 eV and no Pb or Bi, the electronic permittivity was up to 40% off.", "The indices and the reflectance, at normal incidence, hold well below the gap and above the vibrations, and the polarisability is by Clausius and Mossotti's relation. A single permittivity is a mean over directions, and the single index and the reflectance follow from the mean electronic permittivity. The principal indices are listed lowest first, and the birefringence is their spread.", "Tensors have x along a and y in the plane of a and b, and a Born tensor is that of the atom at its site's listed position, with a row for each direction of the field.", "The listed frequencies are harmonic, at Γ and transverse, with each degenerate set given once. Stability away from Γ wasn't calculated.", "The static permittivity is for a cell that keeps its shape, so it leaves out any part from a piezoelectric strain.", "The remaining notes are on the crystal's structure and ground state.", "The gap in r²SCAN+rVV10 is typically 20 to 30% too narrow, by our tests."], "caution": "Some of these results are doubtful; see the notes after them.", "values": {"static_permittivity": 9.41, "electronic_permittivity": 6.0, "ionic_permittivity": 3.42, "refractive_index": 2.45, "principal_refractive_indices": [2.447, 2.45, 2.45], "birefringence": 0.003, "reflectance_below_the_gap": 0.176, "electronic_polarisability_Å3_per_formula_unit": 15.9, "static_permittivity_tensor": [[9.41, 0, 0], [0, 9.41, 0], [0, 0, 9.41]], "electronic_permittivity_tensor": [[6.0, 0, 0], [0, 6.0, 0], [0, 0, 5.99]], "born_charges_e": [{"site": "Cd", "mean": 2.21, "tensor": [[2.2, 0, 0], [0, 2.22, 0], [0, 0, 2.22]]}, {"site": "Se", "mean": -2.09, "tensor": [[-2.06, 0, 0], [0, -2.06, 0], [0, 0, -2.15]]}, {"site": "S", "mean": -2.33, "tensor": [[-2.36, 0, 0], [0, -2.36, 0], [0, 0, -2.29]]}], "infrared_active_frequencies_cm-1": [45, 177, 177, 253, 254], "permittivity_that_each_adds": [0.0, 1.49, 0.79, 0.78, 0.35], "other_optical_frequencies_cm-1": [145], "highest_polar_longitudinal_frequency_cm-1": 284}, "measured": ["Measured on Cd2SeS (alloy, P63mc): refractive index 2.35 (film, transmission)."], "structure": {"cell": {"a": 4.226, "c": 5.973}, "sites": [["Cd", "2g", 0, 0.5, 0.2621], ["Se", "1a", 0, 0, 0], ["S", "1c", 0.5, 0.5, 0.5]], "relaxed_in": "r²SCAN+rVV10", "starting_structure": "a calculated one from the Open Quantum Materials Database"}, "ground_state": {"method": "r²SCAN+rVV10", "program": "dft", "energy_above_hull_meV_per_atom": 7, "magnetic_order": "none"}, "notes_on_the_results": {"notes": ["The least direct gap is only 1.21 eV in r²SCAN, whose gaps are usually too narrow, so the electronic permittivity and the figures that follow from it may be too large. In our tests r²SCAN's ε∞ was 7% above measurement in GaAs, but 29% in Cu₂O, whose band edge has d states.", "Of the 3.42 that the ions add to the mean permittivity, 1.49 comes from the vibration at 177 cm⁻¹ (kinetic energy 61% Se and 37% Cd), 0.79 from that at 177 cm⁻¹ (70% Se and 29% Cd) and 0.78 from that at 253 cm⁻¹ (81% S and 15% Cd). The polar vibrations' mean frequency, weighted by what each adds and taken over inverse squares, is 194 cm⁻¹.", "The lowest optical vibration's kinetic energy is 81% Cd and 12% Se, and the highest one's 89% S."]}, "run_times": {"this_property": ["r²SCAN+rVV10 finite-difference Γ-point phonons with their ground state (4 atoms, 216 k-points): 23 s on 16 vCPUs (AMD EPYC).", "r²SCAN DFPT permittivity and Born charges with their ground state (4 atoms, 216 k-points, 1,000-point k-mesh for the density and further k-points of its own for the field's response): 80 s on 4 vCPUs (AMD EPYC).", "Together these used 11 vCPU-minutes."]}}